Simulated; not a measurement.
{"formula": "Ba2Pd6SnSb", "space_group": "C2/m", "property": "Mössbauer parameters", "of": {"nucleus": "119Sn"}, "method": {"name": "r²SCAN", "program": "dft", "known_error": "In our tests its isomer shifts missed 27 measured ones by 0.12 mm/s on average, and its splittings were typically a quarter off, and too large for tin(II)."}, "notes": ["The parameters are for atoms at rest. Velocities are for the γ ray of 23.87 keV. The splitting has the sign of eQVzz, for the excited level's tabulated quadrupole moment Q of −132 mb (Stone, IAEA, INDC(NDS)-0833, 2021).", "The isomer shift is against CaSnO₃ or SnO₂, from the density at the nucleus by a straight line that is fitted to the measured shifts of 27 sites. How well it ranks similar crystals hasn't been tested.", "Spin–orbit coupling is left out, which can move the gradients at and beside Sn and Sb. In our tests it moved some heavy elements' by next to nothing, and Bi's in Bi₂Se₃ by over half."], "values": {"sites": {"Sn": {"isomer_shift_mm_per_s": 1.67, "quadrupole_splitting_mm_per_s": 1.68, "Vzz_1e21_V_per_m2": -19.3, "asymmetry": 0.53, "Vzz_axis": "at 37° to its shortest bond (to Pd)"}}}, "structure": {"cell": {"a": 12.924, "b": 5.769, "c": 8.765, "beta": 132.64}, "sites": [["Ba", "4i", 0.2496, 0, 0.7912], ["Pd", "4i", 0.2488, 0, 0.388], ["Pd", "8j", 0.0261, 0.2473, 0.2772], ["Sn", "2a", 0, 0, 0], ["Sb", "2d", 0, 0.5, 0.5]], "relaxed_in": "r²SCAN", "starting_structure": "a calculated one from the Alexandria database"}, "ground_state": {"method": "r²SCAN", "program": "dft", "energy_above_hull_meV_per_atom": 39, "magnetic_order": "none"}, "notes_on_the_results": {"notes": ["By Löwdin's projections, Sn's valence shell holds 1.33 s and 2.84 p electrons, of which the p orbital along the axis of Vzz holds 1.07 electrons, and the two across it 0.89 each on average. These counts move charge from anions to cations, so they compare only between sites with like neighbours, and to about 0.03 electron. In our tests an imbalance of under 0.2 electron followed the gradient poorly. In a few test crystals an s electron was worth about +3.6 mm/s of shift, and a p electron −0.4."]}, "run_times": {"this_property": ["r²SCAN single point with electric field gradients, 2 runs (10 atoms): 21 s (768 k-points) and 42 s (1,792 k-points) on 16 vCPUs (AMD EPYC).", "r²SCAN single point (10 atoms, 360 k-points): 21 s on 16 vCPUs (AMD EPYC).", "Together these used 22 vCPU-minutes."]}}